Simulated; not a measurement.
{"formula": "Ba2U3S8", "space_group": "C2/m", "property": "relaxed structure and formation energy", "method": {"name": "r²SCAN+rVV10", "program": "dft", "known_error": "On compounds of Pa to Cm in our tests, with or without rVV10, it missed over 50 measured formation enthalpies by 0.07 to 0.08 eV per atom and 147 volumes by 2.2% on average. Its competing phases and elements may have used any of our builds. Put on one zero, their energies agreed within 0.13 meV per atom in nine of ten, but about one magnetic run in fifty ended in another state."}, "notes": ["A learned potential took the relaxation's first steps, and DFT finished it. No distortion of lower symmetry was looked for, except any that an order of spins or orbitals brings, so the crystal may be unstable against one.", "The values with spin–orbit coupling rest on a further run, with no atom moved and the spins started along c. All the others leave it out. With Pa to Cm we haven't tested the coupling's effect on the formation energy against measurement, and it can differ much between functionals and between programs.", "The hull is built from a list of measured and predicted phases of these elements, in the same method. Most of those were relaxed by a learned potential and then loosely by DFT, which in a few left the potential's cell as it was.", "In our tests the cohesive energies of Th to Cm missed by up to 1 eV per atom.", "A label such as U1 counts that element's sites, in the structure's order.", "The formation energy is relative to bcc Ba, α-U and orthorhombic S₈.", "Our list of phases has no other structure of this formula, so none was compared.", "A partly filled 5f shell has several states in r²SCAN, and a calculation can end in one that is up to 0.1 eV per atom above the lowest, with another gap and another ranking of the magnetic orders.", "The moments on uranium are the spins alone, without the orbital moment, which opposes the spin and is usually as large or larger. The real moments on uranium, and their order, may be quite different, or they may vanish.", "Uranium has no stable isotope, so this crystal is radioactive.", "r²SCAN+rVV10 can give a metal moments that are too large, or that the real one lacks, and can choose the wrong order."], "caution": "Some of these results are doubtful; see the notes after them.", "structure": {"cell": {"a": 14.746, "b": 8.241, "c": 6.979, "beta": 110.07}, "sites": [["Ba", "4i", 0.2755, 0, 0.8395], ["U", "2a", 0, 0, 0], ["U", "4h", 0, 0.2581, 0.5], ["S", "4i", 0.1013, 0, 0.41], ["S", "4i", 0.3877, 0, 0.5348], ["S", "8j", 0.1078, 0.2208, 0.8966]], "relaxed_in": "r²SCAN+rVV10", "before_relaxation": {"source": "a calculated one from the Alexandria database", "space_group": "C2/m", "cell": {"a": 14.941, "b": 8.229, "c": 6.957, "beta": 109.42}, "sites": [["Ba", "4i", 0.2738, 0, 0.8366], ["U", "2a", 0, 0, 0], ["U", "4h", 0, 0.256, 0.5], ["S", "4i", 0.0992, 0, 0.406], ["S", "4i", 0.39, 0, 0.535], ["S", "8j", 0.1068, 0.2213, 0.8954]]}}, "values": {"formation_energy_eV_per_atom": -1.984, "energy_above_hull_meV_per_atom": 87, "cohesive_energy_eV_per_atom": 5.61, "band_gap_eV": 0.0, "states_at_fermi_level_per_eV_per_atom": 0.31, "unenhanced_sommerfeld_coefficient_mJ_per_K2_per_mol_of_atoms": 0.73, "density_g_per_cm3": 5.19, "volume_Å3_per_atom": 30.64, "magnetic_order": "ferromagnetic", "kind_of_order_is_decided_in_this_method": false, "net_moment_μB_per_formula_unit": 6.0, "formation_energy_with_spin_orbit_eV_per_atom": -1.99, "band_gap_with_spin_orbit_eV": 0.0, "states_at_fermi_level_with_spin_orbit_per_eV_per_atom": 0.34, "dimensions_of_bonding": 3, "is_polar": false, "nearest_neighbours_Å": {"U–S": 2.66, "Ba–S": 3.08}, "neighbours": {"Ba": "6 S at 3.08 to 3.21 Å [BaS₆ trigonal prism]", "U1": "6 S (4 at 2.67 and 2 at 2.74 Å) [US₆ octahedron, angles 83 to 97°]", "U2": "6 S (2 at 2.66, 2 at 2.69 and 2 at 2.79 Å) [US₆ octahedron, angles 81 to 99°]", "S1": "3 U (1 at 2.74 and 2 at 2.79 Å) and 1 Ba at 3.21 Å", "S2": "2 U at 2.66 Å (97° apart) and 1 Ba at 3.11 Å", "S3": "2 U at 2.67 and 2.69 Å (99° apart) and 2 Ba at 3.08 and 3.20 Å"}, "shortest_distances_of_other_pairs_Å": {"U–U": 3.99}, "lowest_mixture_of_other_formulas": [{"formula": "BaU2S5", "space_group": "P2_1/c", "share_of_atoms": 0.821, "formation_energy_eV_per_atom": -2.038, "structure_is_from": "the Materials Project"}, {"formula": "Ba2US4", "space_group": "Pbam", "share_of_atoms": 0.179, "formation_energy_eV_per_atom": -2.22, "structure_is_from": "Alexandria"}], "energy_above_that_mixture_meV_per_atom": 87}, "notes_on_the_results": {"notes": ["The states at the Fermi level are averaged over about 0.1 eV. Its bands overlap so little that this average may be what gives it most of them, so they and the Sommerfeld coefficient are only rough.", "Through its 6 S, Ba shares edges with 2 Ba and 3 U, and corners with 7 U. Through its 6 S, U1 shares edges with 2 Ba and 4 U, and corners with 6 Ba. Through its 6 S, U2 shares edges with 2 Ba and 4 U, and corners with 4 Ba.", "The magnetic order is undecided, since the lowest states are too close to rank with confidence.", "Any gap is under 0.05 eV, as the valence and conduction bands touch or nearly do. They are at most 0.01 eV apart. r²SCAN puts the filled 5f levels of uranium too high and the empty ones too low, which can close a gap, and then makes its magnetic order unreliable."]}, "run_times": {"relaxation_and_ground_state": ["The learned potential PET-OMat, first guess at the structure, which DFT may not use (13 atoms): 13 s on 4 vCPUs (Intel Xeon).", "r²SCAN+rVV10 single point (13 atoms, 30 k-points, spin-polarised): 51 s on 4 vCPUs (Intel Xeon).", "r²SCAN+rVV10 single point, 19 runs: from 9 s (13 atoms, 100 k-points, light settings) to 3.0 min (26 atoms, 108 k-points, spin-polarised) on 16 vCPUs, summing to 21 min.", "r²SCAN+rVV10 relaxation, 3 runs (spin-polarised): from 6.5 min (13 atoms, 120 k-points, 7 steps) to 26 min (26 atoms, 30 k-points, 6 steps) on 16 vCPUs (Intel Xeon), summing to 40 min.", "r²SCAN+rVV10 single point (13 atoms, 100 k-points, spin-polarised, light settings): 3.2 min on 16 vCPUs (Intel Xeon).", "r²SCAN+rVV10 single point with band energies, 2 runs (13 atoms, 216 k-points, spin-polarised): 62 s (bands at 32 k-points) and 74 s (bands at 153 k-points) on 16 vCPUs (Intel Xeon).", "r²SCAN+rVV10 single point with density of states (13 atoms, 60 k-points, 480-point k-mesh for the density of states, spin-polarised): 1.9 min on 16 vCPUs (Intel Xeon).", "r²SCAN+rVV10+SOC single point with density of states (13 atoms, 60 k-points, 480-point k-mesh for the density of states): 10 min on 16 vCPUs (Intel Xeon).", "Together these used 21 vCPU-hours."]}}